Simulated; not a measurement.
{"formula": "V4MnGa", "space_group": "P4/mmm", "property": "magnetic ground state among collinear orders", "method": {"name": "r²SCAN", "program": "dft", "known_error": "On metals of V to Ni other than oxides and halides in our tests, it told rightly whether a magnet has a net moment or is an antiferromagnet in 82 of 96, made strong magnets' net moments 14% too large on average, and gave moments to 13 of 22 that have no magnetic order. Its competing phases and elements may have used any of our builds. Put on one zero, their energies agreed within 0.13 meV per atom in nine of ten, but about one magnetic run in fifty ended in another state."}, "notes": ["The moments are spins alone, and a site's is that within a sphere whose radius is about 0.4 of its atom's shortest bond.", "A label such as V1 counts that element's sites, in the structure's order.", "Plain r²SCAN's moments in the antiferromagnetic metals that we tested were about right where the measured ones are large, but 1 to 2 μB too high where those are about 2 μB or less. Plain r²SCAN also gives moments, small or large, to many metals that have no magnetic order.", "r²SCAN's large moments on V made several metals' volumes over 5% too large in our tests."], "caution": "Some of these results are doubtful; see the notes after them.", "values": {"magnetic_order": "antiferromagnetic", "kind_of_order_is_decided_in_this_method": true, "net_moment_μB_per_formula_unit": 0.0, "site_moments_μB": {"V1": [0.94, -0.94], "V2": [1.66, -1.66], "Mn": [3.13, -3.13]}, "list_of_orders": [{"order": "the ground state's order (spins opposed in all of the V1–V2 pairs at 2.59 Å, all of the V1–V1 pairs at 2.84 Å and none at 3.08 Å)", "energy_meV_per_magnetic_atom": -6.1}, {"order": "spins opposed in all of the V1–V2 pairs at 2.59 Å and none of the V1–V1 pairs at 3.08 Å (0.6 to 1.6 μB on only 3/4 of the V)", "energy_meV_per_magnetic_atom": 0.0}, {"order": "spins opposed in all of the V1–V2 pairs at 2.59 Å, none of the V1–V1 pairs at 2.84 Å and none at 3.08 Å (0.4 to 1.6 μB on V)", "energy_meV_per_magnetic_atom": 0}]}, "structure": {"cell": {"a": 3.1, "c": 8.646}, "sites": [["V", "2g", 0, 0, 0.3337], ["V", "2h", 0.5, 0.5, 0.1745], ["Mn", "1a", 0, 0, 0], ["Ga", "1d", 0.5, 0.5, 0.5]], "relaxed_in": "r²SCAN", "starting_structure": "a calculated one from the Open Quantum Materials Database"}, "ground_state": {"method": "r²SCAN", "program": "dft", "energy_above_hull_meV_per_atom": 94}, "notes_on_the_results": {"notes": ["By their coarse meshes of k-points, the list's energies can be several meV off.", "Spins are opposed in all of the V1–V2 pairs at 2.59 Å and in all of the Mn–V2 pairs at 2.66 Å. The spins form alternating (001) layers, 1.4 to 2.9 Å apart.", "This is the lowest state found from 29 collinear starts. The list's distances and energies, per V or Mn atom, are from rougher runs with fewer k-points, on the structure relaxed from parallel spins. With the two compared states relaxed and with the full k-points, this state lies 7.9 meV per V or Mn atom below the state that parallel spins led to. Some spins of a parallel start turned over by themselves, so there is no relaxed parallel state to compare with. The list leaves out further states, from +106 up."]}}